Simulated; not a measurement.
{"subject": "Diffusion of B along the coherent interface of Ir(111) with Ru(0001)", "series": ["Solutes and the host's own atoms diffusing along the coherent interface of Ir(111) with Ru(0001), in which the moving element changes", "Diffusion of B along interfaces of Ir (fcc), in which the liner or cap changes"], "method": "Plane-wave PAW r²SCAN, at a cutoff of 570 eV, with no spin–orbit coupling, zero-point energy, tunnelling or entropy. The periodic cell has 120 sites and one defect, 9.4 Å from its images. Its size is fixed, as are the atoms at its second interface, 13.3 Å away through the Ir and 8.5 Å on the other side. The perfect crystal's cell has 108 sites, and meshes that are about as dense. A learned potential proposed the defect's forms and the hops between them, some of several atoms at once, from 4.5 Å into the Ir, where heights are negative, to 1.0 Å beyond the interface. The guest wasn't tried on the sites of the Ru or inside that, where it may lie lower. An optimiser of ours then relaxed on r²SCAN's forces the forms that might be lowest, and the forms and saddles of the lowest routes, aiming at 0.03 eV/Å, on 6 k-points and with a Gaussian smearing of 0.25 eV. Those runs had no spin. Hops in which atoms pass from site to site in a ring round the cell were left out. Each relaxed hop was traced from end to end, in steps that move no atom by more than about 1 Å, so a short one may have no points but its ends and its top. No frequencies were calculated. Each energy is a single point on 36 k-points, with a search for lower electronic states, extrapolated from a smearing of 0.15 eV. There the program solves a few k-points and interpolates to the rest, and the search's trials take a coarser mesh. The other methods are such single points on r²SCAN's deciding structures, on 36 k-points, scaled to their own volume of Ir: PBEsol (360 eV, lengths × 0.9959) and RPBE (360 eV, lengths × 1.011). Lengths, charges and moments are r²SCAN's. A route is a chain of hops that carries B on without end, at least partly along the named direction, and its migration barrier is its highest point over that defect's lowest form. Each activation energy counts from the lowest state in its own cell, so where the interface binds the mover it can have a higher one than the crystal and still carry more. An activation energy adds the cost of forming that defect from the lowest state of B in the same cell, with the host's atoms taken from or given to the perfect crystal. B was made to travel only as an interstitial.", "known_errors": "In random cases without a gap, a second search, twice as hard and on another potential, changed the easiest direction's value by 0.03 eV on average (2% of the mean value), and by over 0.1 eV in 4 of 32, and the other direction's by 0.02 eV on average (1% of the mean value), and by over 0.1 eV in 3 of 32. In tests, mostly of metals' grain boundaries, a new search in a cell of about twice the area changed the easiest direction's value by 0.15 eV on average (8% of the mean value), and by over 0.1 eV in 7 of 12, and the other direction's by 0.13 eV on average (6% of the mean value), and by over 0.1 eV in 3 of 11. One ordered boundary or interface at 0 K isn't a real one, which is more disordered and has many routes.", "lab_check": "This sort missed its lab check, of activation energies along wires' interfaces. Differences between liners or caps were off by 0.39 eV, or 128% of their measured size. Real liners and caps are often amorphous, and ours are crystals.", "clean_interface": {"method": "r²SCAN", "surface_cells_of_wire_and_partner": [1, 1], "angle_between_their_shortest_lattice_vectors_deg": 0.0, "wire_strain_percent": 0, "partner_principal_strains_percent": [0.5, 0.5], "wire_thickness_A": 13.3, "partner_thickness_A": 8.5, "wire_atoms_in_a_full_layer": 12, "wire_atoms_added_at_the_interface": 0, "wires_outer_layers": [{"atoms": 12, "spacing_from_the_partners_first_layer_A": 2.17}], "pairs_across_the_interface": {"Ir-Ru": {"shortest_A": 2.68, "within_3.44_A": {"pairs_per_nm2": 46.9, "mean_A": 2.68}}}, "work_of_separation_J_m2": 5.48, "work_of_parting_one_layer_within_the_wire_J_m2": 4.76, "found_by": "learned potentials' searches over translations and the number of the wire's atoms, with the lowest forms relaxed in r²SCAN. The orientation and termination were chosen, and the interface was kept sharp."}, "in_the_perfect_crystal": [{"defect": "B on a site", "searched": {"PET-MAD": {"starts": 5, "forms": 1}, "r²SCAN": {"forms": 1}}, "forms": [{"form": "A", "B": {"neighbours_A": {"Ir": [2.04, 2.04, 2.04, 2.05, 2.47]}, "next_atom_beyond_those_A": 3.06, "Voronoi_volume_A3": 12.5, "from_the_nearest_Ir_site_A": 1.39, "Bader_charge_e": 0.48}, "over_the_lowest_form_eV": {"r²SCAN": 0.0}}], "lowest_form_over_the_lowest_state_of_B_here_eV": {"r²SCAN": 0.61, "PBEsol": 0.79, "RPBE": 0.68}}, {"defect": "B as an interstitial", "searched": {"PET-MAD": {"starts": 23, "forms": 2, "paths": 8}, "r²SCAN": {"forms": 2, "paths": 1}}, "forms": [{"form": "A", "B": {"neighbours_A": {"Ir": [2.05, 2.05, 2.05, 2.05, 2.05, 2.05]}, "next_atom_beyond_those_A": 3.36, "Voronoi_volume_A3": 8.7, "Bader_charge_e": 0.39}, "over_the_lowest_form_eV": {"r²SCAN": 0.0}}, {"form": "B", "B": {"neighbours_A": {"Ir": [1.92, 1.93, 1.93, 1.93]}, "next_atom_beyond_those_A": 3.2, "Voronoi_volume_A3": 10.5, "Bader_charge_e": 1.04}, "over_the_lowest_form_eV": {"r²SCAN": 2.33}}], "lowest_form_over_the_lowest_state_of_B_here_eV": {"r²SCAN": 0.0, "PBEsol": 0.0, "RPBE": 0.0}, "main_hops": [{"hop": 1, "between_forms": ["A", "B"], "atoms_that_move_A": [["B", 1.66]], "B_at_the_top": {"neighbours_A": {"Ir": [1.89, 1.89, 1.89, 2.1]}, "next_atom_beyond_those_A": 2.86, "Voronoi_volume_A3": 10.2, "Bader_charge_e": 1.07}, "top_over_its_two_ends_eV": {"r²SCAN": [2.4, 0.07]}, "top_over_the_lowest_form_eV": {"r²SCAN": 2.4}}], "lowest_route_in_any_direction": {"hops_in_a_repeat": 2, "repeat_A": 2.72, "highest_hop": 1, "migration_barrier_eV": {"r²SCAN": 2.4, "PBEsol": 2.5, "RPBE": 2.26}}}], "at_the_interface": [{"defect": "B on a site", "searched": {"PET-MAD": {"starts": 10, "forms": 2}, "r²SCAN": {"forms": 2}}, "forms": [{"form": "A", "B": {"height_A": -4.1, "neighbours_A": {"Ir": [2.04, 2.05, 2.05, 2.05]}, "next_atom_beyond_those_A": 2.52, "Voronoi_volume_A3": 12.6, "from_the_nearest_Ir_site_A": 1.34, "Bader_charge_e": 0.47}, "over_the_lowest_form_eV": {"r²SCAN": 0.0}}], "lowest_form_over_the_lowest_state_of_B_here_eV": {"r²SCAN": 0.86, "PBEsol": 1.04, "RPBE": 0.9}}, {"defect": "B as an interstitial", "searched": {"PET-MAD": {"starts": 55, "forms": 9, "paths": 37}, "r²SCAN": {"forms": 4, "paths": 3, "further_tops_looked_at": 3}}, "forms": [{"form": "A", "B": {"height_A": -2.2, "neighbours_A": {"Ir": [2.06, 2.06, 2.06, 2.06, 2.06, 2.06]}, "next_atom_beyond_those_A": 3.32, "Voronoi_volume_A3": 8.7, "Bader_charge_e": 0.35}, "over_the_lowest_form_eV": {"r²SCAN": 0.0}}, {"form": "B", "B": {"height_A": -0.09, "neighbours_A": {"Ir": [2.02, 2.02, 2.02], "Ru": [2.06, 2.06, 2.06]}, "next_atom_beyond_those_A": 3.29, "Voronoi_volume_A3": 8.5, "Bader_charge_e": 0.18}, "over_the_lowest_form_eV": {"r²SCAN": 0.25}}], "lowest_form_over_the_lowest_state_of_B_here_eV": {"r²SCAN": 0.0, "PBEsol": 0.0, "RPBE": 0.0}, "main_hops": [{"hop": 1, "between_forms": ["B", "B"], "atoms_that_move_A": [["B", 2.72]], "B_at_the_top": {"height_A": 0.44, "neighbours_A": {"Ru": [1.89, 1.89, 2.07], "Ir": [1.9]}, "next_atom_beyond_those_A": 2.78, "Voronoi_volume_A3": 9.9, "Bader_charge_e": 0.73}, "top_over_its_two_ends_eV": {"r²SCAN": [1.98, 1.98]}, "top_over_the_lowest_form_eV": {"r²SCAN": 2.23}}], "lowest_route_along_[-101]": {"hops_in_a_repeat": 1, "repeat_A": {"[-101]": 2.72, "[1-21]": 0.0}, "highest_hop": 1, "migration_barrier_eV": {"r²SCAN": 2.23, "PBEsol": 2.3, "RPBE": 2.13}}, "lowest_route_along_[1-21]": {"hops_in_a_repeat": 1, "repeat_A": {"[-101]": 1.36, "[1-21]": 2.35}, "highest_hop": 1, "migration_barrier_eV": {"r²SCAN": 2.23, "PBEsol": 2.3, "RPBE": 2.13}}}], "result": {"in the perfect crystal": {"carried_in_r²SCAN_by": "B as an interstitial", "activation_energy_eV": {"r²SCAN": 2.4, "PBEsol": 2.5, "RPBE": 2.26}}, "along [-101]": {"carried_in_r²SCAN_by": "B as an interstitial", "activation_energy_eV": {"r²SCAN": 2.23, "PBEsol": 2.3, "RPBE": 2.13}}, "along [1-21]": {"carried_in_r²SCAN_by": "B as an interstitial", "activation_energy_eV": {"r²SCAN": 2.23, "PBEsol": 2.3, "RPBE": 2.13}}, "segregation_energy_eV_negative_if_bound": {"r²SCAN": -0.23, "PBEsol": -0.24, "RPBE": -0.21}, "easiest_top_over_the_lowest_state_in_the_perfect_crystal_eV": {"r²SCAN": 1.99, "PBEsol": 2.07, "RPBE": 1.92}, "easiest_direction_less_the_perfect_crystal_eV": {"r²SCAN": -0.17, "PBEsol": -0.2, "RPBE": -0.13}, "agreement": "The methods agree on the sign. In r²SCAN, PBEsol and RPBE the activation energy is lower along the interface. They span 0.07 eV, or 35% of the largest.", "with_the_segregation_energy_counted": {"about": "That difference plus the segregation energy is the change in the activation energy of the flux of B, while it's dilute and in equilibrium with the perfect crystal. A strongly bound one soon fills its sites, and then gains less.", "easiest_direction_less_the_perfect_crystal_eV": {"r²SCAN": -0.41, "PBEsol": -0.43, "RPBE": -0.34}, "agreement": "The methods agree on the sign. In r²SCAN, PBEsol and RPBE that flux has a lower activation energy along the interface. They span 0.09 eV, or 21% of the largest."}, "log10_rates": {"about": "The common logarithm of (kT/h) exp(−E/kT), per second, with that activation energy as E. The prefactor is assumed, and entropies and correlation are left out, so it may be off by a few powers of ten.", "at_100_C": {"easiest direction": {"r²SCAN": -17.2, "PBEsol": -18.2, "RPBE": -15.9, "spread": 2.3}, "perfect crystal": {"r²SCAN": -19.5, "PBEsol": -20.9, "RPBE": -17.6, "spread": 3.3}}, "at_400_C": {"easiest direction": {"r²SCAN": -3.5, "PBEsol": -4.1, "RPBE": -2.8, "spread": 1.3}, "perfect crystal": {"r²SCAN": -4.8, "PBEsol": -5.6, "RPBE": -3.8, "spread": 1.8}}}}, "structures": {"of": "B as an interstitial, at the interface, relaxed in r²SCAN", "cell_A": [[8.1561, 4.7089, 0.0], [-8.1561, 4.7089, 0.0], [0.0, 0.0, 21.8295]], "interface_at_z_A": 10.91, "symbols": "Ir Ru Ir Ru Ir Ru Ir Ru Ir Ru Ir Ru Ir Ru Ir Ru Ir Ru Ir Ru Ir Ru Ir Ru Ir Ir Ir Ir Ir Ru Ru Ru Ir Ir Ir Ir Ir Ru Ru Ru Ir Ir Ir Ir Ir Ru Ru Ru Ir Ir Ir Ir Ir Ru Ru Ru Ir Ir Ir Ir Ir Ru Ru Ru Ir Ir Ir Ir Ir Ru Ru Ru Ir Ir Ir Ir Ir Ru Ru Ru Ir Ir Ir Ir Ir Ru Ru Ru Ir Ir Ir Ir Ir Ru Ru Ru Ir Ir Ir Ir Ir Ru Ru Ru Ir Ir Ir Ir Ir Ru Ru Ru Ir Ir Ir Ir Ir Ru Ru Ru B", "lowest_form_A": [[-4.08, 3.92, 20.51], [-1.36, 2.36, 18.34], [-5.44, 6.28, 20.51], [-2.72, 4.71, 18.34], [-0.01, 1.57, 20.51], [2.71, 0.0, 18.34], [-1.36, 3.92, 20.51], [1.35, 2.36, 18.34], [-2.72, 6.28, 20.51], [-0.01, 4.71, 18.34], [1.35, 3.92, 20.51], [4.07, 2.36, 18.34], [-0.01, 6.28, 20.51], [2.71, 4.71, 18.34], [-1.36, 8.63, 20.51], [1.35, 7.06, 18.34], [4.07, 3.92, 20.51], [6.79, 2.36, 18.34], [2.71, 6.28, 20.51], [5.43, 4.71, 18.34], [1.35, 8.63, 20.51], [4.07, 7.06, 18.34], [5.43, 6.28, 20.51], [8.15, 4.71, 18.34], [-2.72, 3.14, 0.93], [-1.36, 2.36, 3.13], [-4.09, 3.93, 5.34], [-2.72, 3.24, 7.5], [-1.27, 2.41, 9.9], [-4.08, 3.94, 12.02], [-1.37, 2.35, 14.12], [-4.09, 3.92, 16.24], [-4.08, 5.49, 0.92], [-2.72, 4.71, 3.13], [-5.44, 6.28, 5.35], [-4.1, 5.5, 7.58], [-2.72, 4.73, 9.84], [-5.45, 6.28, 12.01], [-2.73, 4.71, 14.13], [-5.44, 6.28, 16.24], [1.35, 0.79, 0.92], [2.71, 0.0, 3.13], [0.0, 1.58, 5.34], [1.36, 0.79, 7.57], [2.72, 0.02, 9.83], [0.0, 1.56, 12.02], [2.71, 0.0, 14.12], [-0.01, 1.57, 16.24], [-0.0, 3.14, 0.93], [1.36, 2.36, 3.13], [-1.36, 3.93, 5.34], [0.01, 3.15, 7.56], [1.36, 2.34, 9.83], [-1.37, 3.94, 12.02], [1.35, 2.35, 14.12], [-1.36, 3.92, 16.24], [-1.36, 5.49, 0.92], [-0.0, 4.71, 3.13], [-2.72, 6.28, 5.35], [-1.35, 5.5, 7.57], [-0.01, 4.72, 9.83], [-2.73, 6.27, 12.02], [-0.01, 4.71, 14.12], [-2.73, 6.28, 16.24], [2.72, 3.14, 0.92], [4.07, 2.35, 3.13], [1.35, 3.92, 5.35], [2.71, 3.13, 7.58], [4.06, 2.35, 9.83], [1.35, 3.92, 12.02], [4.07, 2.35, 14.12], [1.35, 3.92, 16.24], [1.36, 5.5, 0.92], [2.71, 4.71, 3.13], [-0.01, 6.28, 5.35], [1.34, 5.5, 7.58], [2.69, 4.7, 9.84], [-0.01, 6.28, 12.01], [2.71, 4.71, 14.13], [-0.01, 6.28, 16.24], [-0.01, 7.85, 0.92], [1.35, 7.06, 3.13], [-1.37, 8.62, 5.34], [-0.01, 7.84, 7.58], [1.34, 7.05, 9.83], [-1.36, 8.63, 12.02], [1.35, 7.06, 14.12], [-1.37, 8.63, 16.24], [5.43, 3.14, 0.92], [6.79, 2.35, 3.13], [4.07, 3.92, 5.34], [5.43, 3.12, 7.56], [6.8, 2.35, 9.83], [4.06, 3.92, 12.02], [6.79, 2.35, 14.12], [4.07, 3.92, 16.24], [4.07, 5.49, 0.93], [5.43, 4.71, 3.13], [2.7, 6.28, 5.34], [3.99, 5.44, 7.51], [5.43, 4.6, 9.9], [2.7, 6.27, 12.02], [5.43, 4.71, 14.12], [2.71, 6.28, 16.24], [2.71, 7.85, 0.93], [4.07, 7.07, 3.13], [1.35, 8.63, 5.35], [2.69, 7.86, 7.56], [3.97, 7.12, 9.9], [1.35, 8.63, 12.02], [4.07, 7.06, 14.12], [1.35, 8.63, 16.24], [6.79, 5.49, 0.93], [8.15, 4.71, 3.13], [5.43, 6.28, 5.32], [6.88, 5.44, 7.5], [8.17, 4.7, 9.84], [5.43, 6.28, 12.03], [8.15, 4.71, 14.13], [5.43, 6.28, 16.24], [-2.72, 1.57, 8.71]], "top_of_the_easiest_route_A": [[-4.08, 3.92, 20.51], [-1.36, 2.36, 18.34], [-5.44, 6.28, 20.51], [-2.72, 4.71, 18.34], [-0.01, 1.57, 20.51], [2.71, 0.0, 18.34], [-1.36, 3.92, 20.51], [1.35, 2.36, 18.34], [-2.72, 6.28, 20.51], [-0.01, 4.71, 18.34], [1.35, 3.92, 20.51], [4.07, 2.36, 18.34], [-0.01, 6.28, 20.51], [2.71, 4.71, 18.34], [-1.36, 8.63, 20.51], [1.35, 7.06, 18.34], [4.07, 3.92, 20.51], [6.79, 2.36, 18.34], [2.71, 6.28, 20.51], [5.43, 4.71, 18.34], [1.35, 8.63, 20.51], [4.07, 7.06, 18.34], [5.43, 6.28, 20.51], [8.15, 4.71, 18.34], [-2.72, 3.15, 0.92], [-1.37, 2.37, 3.12], [-4.08, 3.94, 5.34], [-2.73, 3.16, 7.55], [-1.39, 2.38, 9.8], [-4.08, 3.88, 11.99], [-1.42, 2.39, 14.17], [-4.08, 3.91, 16.24], [-4.08, 5.5, 0.92], [-2.73, 4.72, 3.12], [-5.44, 6.29, 5.33], [-4.09, 5.51, 7.56], [-2.72, 4.73, 9.81], [-5.2, 6.16, 12.16], [-2.72, 4.7, 14.12], [-5.44, 6.27, 16.23], [1.35, 0.79, 0.92], [2.71, 0.01, 3.13], [-0.01, 1.58, 5.33], [1.35, 0.79, 7.52], [2.72, 0.02, 9.8], [-0.26, 1.45, 12.17], [2.72, -0.05, 14.16], [-0.01, 1.56, 16.23], [-0.01, 3.15, 0.92], [1.36, 2.37, 3.12], [-1.38, 3.95, 5.32], [-0.06, 3.17, 7.49], [1.35, 2.46, 9.51], [-1.37, 3.92, 11.99], [1.35, 2.34, 14.12], [-1.36, 3.93, 16.25], [-1.36, 5.5, 0.92], [-0.01, 4.72, 3.13], [-2.72, 6.29, 5.34], [-1.37, 5.52, 7.55], [-0.02, 4.74, 9.79], [-2.68, 6.28, 11.98], [-0.01, 4.7, 14.11], [-2.71, 6.27, 16.24], [2.71, 3.15, 0.92], [4.08, 2.37, 3.12], [1.35, 3.95, 5.33], [2.76, 3.17, 7.49], [4.1, 2.38, 9.8], [1.35, 3.98, 12.02], [4.12, 2.39, 14.17], [1.35, 3.92, 16.23], [1.35, 5.5, 0.92], [2.72, 4.72, 3.13], [-0.0, 6.3, 5.34], [1.35, 5.51, 7.55], [2.73, 4.74, 9.8], [-0.0, 6.28, 11.98], [2.72, 4.7, 14.11], [-0.0, 6.27, 16.24], [-0.01, 7.86, 0.92], [1.36, 7.07, 3.12], [-1.37, 8.65, 5.34], [-0.0, 7.87, 7.55], [1.35, 7.09, 9.81], [-1.37, 8.59, 11.99], [1.35, 7.06, 14.12], [-1.37, 8.62, 16.25], [5.43, 3.15, 0.92], [6.79, 2.37, 3.13], [4.08, 3.95, 5.32], [5.44, 3.16, 7.55], [6.8, 2.38, 9.8], [4.07, 3.92, 11.99], [6.8, 2.34, 14.12], [4.07, 3.93, 16.25], [4.07, 5.5, 0.92], [5.44, 4.72, 3.12], [2.71, 6.3, 5.34], [4.07, 5.52, 7.55], [5.43, 4.73, 9.81], [2.71, 6.28, 11.98], [5.42, 4.7, 14.12], [2.71, 6.27, 16.24], [2.71, 7.86, 0.92], [4.07, 7.08, 3.13], [1.35, 8.64, 5.33], [2.71, 7.87, 7.55], [4.06, 7.08, 9.8], [1.35, 8.66, 12.0], [4.06, 7.05, 14.12], [1.35, 8.62, 16.26], [6.79, 5.5, 0.92], [8.15, 4.72, 3.13], [5.43, 6.29, 5.34], [6.79, 5.51, 7.56], [8.14, 4.72, 9.8], [5.38, 6.28, 11.98], [8.14, 4.66, 14.16], [5.42, 6.27, 16.24], [1.35, 2.01, 11.36]]}, "run_times": ["search for forms and paths on the learned potential PET-MAD, 15 runs (108 to 121 atoms): 2 to 378 s each on 8 vCPUs (AMD EPYC, Intel Xeon).", "search for forms and paths on the learned potential PET-MAD (121 atoms): 407 s on 16 vCPUs (Intel Xeon).", "force constants on the learned potential PET-MAD, from which DFT's optimiser starts, 7 runs (120 to 121 atoms): 35 to 77 s each on 8 vCPUs (AMD EPYC, Intel Xeon).", "r²SCAN relaxations of forms, paths and saddles in the DFT code, 8 runs (120 to 121 atoms): 12 to 78 s each on one H100.", "r²SCAN single point, with a search for lower electronic states, in the DFT code, 7 runs (109 to 121 atoms): 42 to 72 s each on one H100.", "PBEsol stresses of the perfect crystal, for its lattice, in the DFT code (1 atoms): 5 s on 16 vCPUs (AMD EPYC).", "PBEsol single point, with a search for lower electronic states, in the DFT code, 3 runs (120 to 121 atoms): 21 to 22 s each on one H100.", "RPBE stresses of the perfect crystal, for its lattice, in the DFT code (1 atoms): 5 s on 16 vCPUs (AMD EPYC).", "RPBE single point, with a search for lower electronic states, in the DFT code, 3 runs (120 to 121 atoms): 24 to 33 s each on one H100.", "r²SCAN relaxations of forms, paths and saddles in the DFT code (121 atoms): 1,370 s on 16 vCPUs (AMD EPYC 9755).", "r²SCAN single point, with a search for lower electronic states, in the DFT code, 2 runs (108 to 120 atoms): 49 to 50 s each on one H200.", "PBEsol single point, with a search for lower electronic states, in the DFT code (120 atoms): 23 s on one H200.", "RPBE single point, with a search for lower electronic states, in the DFT code (120 atoms): 27 s on one H200.", "r²SCAN relaxations of forms, paths and saddles in the DFT code, 4 runs (108 to 109 atoms): 287 to 868 s each on 8 vCPUs (AMD EPYC, Intel Xeon).", "r²SCAN single point, with a search for lower electronic states, in the DFT code (108 atoms): 1,091 s on 16 vCPUs (Intel Xeon).", "PBEsol single point, with a search for lower electronic states, in the DFT code, 4 runs (108 to 109 atoms): 206 to 300 s each on 8 vCPUs (AMD EPYC, AMD EPYC 9755).", "RPBE single point, with a search for lower electronic states, in the DFT code, 4 runs (108 to 109 atoms): 249 to 399 s each on 8 vCPUs (AMD EPYC, AMD EPYC 9755)."]}